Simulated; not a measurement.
{"formula": "TaFeCoIn", "space_group": "F-43m", "property": "magnetic ground state among collinear orders", "method": {"name": "r²SCAN", "program": "dft", "known_error": "On metals of V to Ni other than oxides and halides in our tests, it told rightly whether a magnet has a net moment or is an antiferromagnet in 82 of 96, made strong magnets' net moments 14% too large on average, and gave moments to 13 of 22 that have no magnetic order. Its competing phases and elements may have used any of our builds. Put on one zero, their energies agreed within 0.13 meV per atom in nine of ten, but about one magnetic run in fifty ended in another state."}, "notes": ["The moments are spins alone, and a site's is that within a sphere whose radius is about 0.4 of its atom's shortest bond.", "The values with spin–orbit coupling rest on a further run, with no atom moved and the spins started along c. All the others leave it out.", "r²SCAN puts the magnetic metals Cr, Fe and Co too low in energy beside many of their compounds, so one that has been made can seem unstable, most of all where that element is among its competing phases.", "Plain r²SCAN's moments in the antiferromagnetic metals that we tested were about right where the measured ones are large, but 1 to 2 μB too high where those are about 2 μB or less. Plain r²SCAN also gives moments, small or large, to many metals that have no magnetic order."], "caution": "Some of these results are doubtful; see the notes after them.", "values": {"magnetic_order": "antiferromagnetic", "kind_of_order_is_decided_in_this_method": true, "net_moment_μB_per_formula_unit": 0.0, "site_moments_μB": {"Fe": [1.94, -1.94], "Co": [1.45, -1.45]}, "with_spin_orbit": {"sizes_of_spin_moments_μB": {"Fe": 1.93, "Co": 1.44}}, "without_it_on_the_same_k_points": {"sizes_of_spin_moments_μB": {"Fe": 1.94, "Co": 1.45}}, "list_of_orders": [{"order": "the ground state's order (spins opposed in 1/3 of the Co–Fe pairs at 3.08 Å and 2/3 of the Fe–Fe pairs at 4.36 Å)", "energy_meV_per_magnetic_atom": -148}, {"order": "spins opposed in half of the Co–Fe pairs at 3.08 Å and half of the Fe–Fe pairs at 4.36 Å", "energy_meV_per_magnetic_atom": -119}, {"order": "spins opposed in 1/4 of the Co–Fe pairs at 3.08 Å and half of the Fe–Fe pairs at 4.36 Å (1.0 to 1.4 μB on Co)", "energy_meV_per_magnetic_atom": -50}, {"order": "parallel spins", "energy_meV_per_magnetic_atom": 0}, {"order": "Co opposed to Fe (spins opposed in all of the Co–Fe pairs at 3.08 Å and none of the Fe–Fe pairs at 4.36 Å)", "energy_meV_per_magnetic_atom": 56}]}, "structure": {"cell": {"a": 6.161}, "sites": [["Ta", "4a", 0, 0, 0], ["Fe", "4c", 0.25, 0.25, 0.25], ["Co", "4d", 0.75, 0.75, 0.75], ["In", "4b", 0.5, 0.5, 0.5]], "relaxed_in": "r²SCAN", "starting_structure": "a calculated one from the Open Quantum Materials Database"}, "ground_state": {"method": "r²SCAN", "program": "dft", "energy_above_hull_meV_per_atom": 94}, "notes_on_the_results": {"notes": ["By their coarse meshes of k-points, the list's energies can be several meV off.", "Spins are opposed in 1/3 of the Co–Fe pairs at 3.08 Å and in 2/3 of the Co–Co pairs at 4.36 Å. The spins form alternating (100) layers, 3.1 Å apart.", "This is the lowest state found from 15 collinear starts. The list's distances and energies, per Fe or Co atom, are from rougher runs with fewer k-points, on the structure relaxed from parallel spins. With the two compared states relaxed and with the full k-points, this state lies 157 meV per Fe or Co atom below parallel spins. The list leaves out further states, from −28 up.", "In its magnetic order, a distortion strains the crystal by up to 2.0%, which is averaged out in the structure that is given."]}}